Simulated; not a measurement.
{"formula": "La2Pt4B", "space_group": "P2_1/m", "property": "orbital make-up of the electronic states", "method": {"name": "r²SCAN, with Löwdin's projections of the states", "program": "our DFT code", "known_error": "In our tests on 61 crystals, our DFT code and VASP agreed within 0.05 eV on a centre and 1 point on a share nine times in ten, but another choice of orbitals often changes a share by 10 to 60% of itself, and typically moves a centre by 0.1 eV, or by 0.3 for an early metal's d and 0.7 for a metal's p."}, "notes": ["Our DFT code projects the states on free atoms' orbitals, made orthogonal by Löwdin's method, and our own script averages over energy, so counts and shares are approximate.", "A shell's centre is the mean energy of the middle 80% of its filled states, over all its element's atoms, and its marks are the means around their 10% and 90% points. Its count includes its share of the bonds, so a formally empty shell has one too.", "Energies are from the Fermi level, and states are counted down to −12 eV, or −17 for La 5d and B 2p. A shell may have gaps between its marks, so its centre is a mean and needn't be a level. Weight in a distant band can pull a mark far out, and the centre too.", "Densities of states are of both spins, and are converged to about 5%, except beside narrow peaks and in dips. Those at the Fermi level are averaged over about 0.1 eV, so beside a steep edge they take in its tail.", "The rest of the states lies in shells that aren't named, such as most elements' outer s, or in no orbital, as between the atoms. Most metals' empty p shells aren't projected on, so their neighbours' counts and shares take in part of that weight.", "The d shell of La is wide enough to take in part of the neighbours' states, so its weight in the filled states and at the Fermi level can be too high.", "The f shell of La is empty in the free atom, so its count is mixed in from other states, and its weight in the filled states and at the Fermi level depends much on the projection.", "These states are calculated without spin–orbit coupling, which would split Pt 5d."], "values": {"filled_shells": {"La 5d": {"electrons_per_atom": 2.0, "centre_eV": -3.07, "lower_mark_eV": -5.9, "upper_mark_eV": -0.6}, "La 4f": {"electrons_per_atom": 0.2, "centre_eV": -2.52, "lower_mark_eV": -4.8, "upper_mark_eV": -0.5}, "Pt 5d": {"electrons_per_atom": 8.9, "centre_eV": -3.54, "lower_mark_eV": -5.6, "upper_mark_eV": -1.8}, "B 2p": {"electrons_per_atom": 2.4, "centre_eV": -4.52, "lower_mark_eV": -6.7, "upper_mark_eV": -0.8}}, "states_at_the_fermi_level_per_eV_per_atom": 0.34, "mean_states_per_eV_per_atom_in_ranges_from_the_fermi_level": {"−1.5 to 0 eV": 0.41, "−0.3 to 0 eV": 0.35, "0 to 0.3 eV": 0.43, "0 to 1.5 eV": 0.59}, "shares_at_the_fermi_level_percent": {"La 5d": 34, "Pt 5d": 23, "B 2p": 13, "La 4f": 4, "the rest": 25}, "states_at_the_fermi_level_per_eV_per_atom_of_its_element": {"La 5d": 0.41, "La 4f": 0.05, "Pt 5d": 0.14, "B 2p": 0.3}}, "structure": {"cell": {"a": 5.82, "b": 6.247, "c": 8.299, "beta": 109.65}, "sites": [["La", "2e", 0.2395, 0.25, 0.0863], ["La", "2e", 0.7544, 0.25, 0.5791], ["Pt", "2e", 0.1829, 0.25, 0.445], ["Pt", "2e", 0.6539, 0.25, 0.9241], ["Pt", "4f", 0.2161, 0.5323, 0.7691], ["B", "2e", 0.3539, 0.25, 0.7043]], "relaxed_in": "r²SCAN", "starting_structure": "a calculated one from the Alexandria database"}, "ground_state": {"method": "r²SCAN", "program": "our DFT code", "energy_above_hull_meV_per_atom": 16, "magnetic_order": "none"}, "notes_on_the_results": {"notes": ["Within 1.5 eV of the Fermi level the density of states, per eV and atom and averaged over about 0.1 eV, is highest (0.98) at +1.45 eV. Within 1.5 eV of the Fermi level it is lowest (0.26) at −0.50 eV."]}, "run_times": {"this_property": ["Our DFT code, r²SCAN single point with density of states (14 atoms, 210 k-points, 1,188-point k-mesh for the density of states): 63 s on 16 vCPUs (AMD EPYC)."]}}